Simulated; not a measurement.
{"film": "amorphous In–Sn–Zn oxide (In:Sn:Zn = 1:1:1)", "defect": "one added H", "series": "Added H atoms in amorphous In–Sn–Zn oxide (In:Sn:Zn = 1:1:1), from site to site", "method": "Plane-wave PAW DFT in our DFT code, at the one k-point (¼, ¼, ¼) and at the film's own fixed lattice. r²SCAN found the structures, with the middle of a smooth cutoff at 330 eV in the searches and then at 540 eV. HSE06, DD-PBE0 and HISS are single points at those structures, at 510 eV. DD-PBE0 has 1/ε∞ = 0.256 of exact exchange, by the film's calculated ε∞, and HISS is a double range-separated hybrid. An even number of electrons was relaxed without spin, and then tested for a lower magnetic state in r²SCAN, but in the hybrids only at saddles with a narrow gap. \"HSE06, relaxed\" is no single point, but has each structure converged again in HSE06. At each charge DFT relaxed starting structures about the site, and for a full shell that stayed there a learned potential proposed more. The lowest form at the site was taken, which needn't be the lowest in the cell. Where hops were searched, it then settled, step by step, into any lower minimum that it reaches with its electrons kept, either over less than 0.2 eV or, if that minimum is no hop away, by a way no higher than its lowest hop. Values are for the settled form unless they say otherwise. H was searched throughout one sphere, of radius 3.5 Å about an O, so its forms lie at different places. At +1 it's a hydroxyl. At −1 it was searched as H⁻ on metal, and separately as a hydroxyl beside two electrons that metals trap within 4.2 Å of the H, and a level takes the lower of those in each method unless it says otherwise. That second search mostly began by drawing two metals together as the O between them made way, or by making room for a lone pair on any Sn, Sb or Ge. It had no learned potential, hops or settling, so how fast its form arises is unknown, and charge 0 wasn't started from it. A formation energy has the Fermi level at the conduction edge, counts O from ½O₂ and H from ½H₂ at rest, and has Kumagai and Oba's correction for a charge's images. A level (q/q′) is the Fermi level at which those charges tie. Levels are counted from the same method's conduction edge in the perfect cell, with its atoms at rest, so a negative one is in the gap and a positive one in the band. That edge is at Γ, from a 2×2×2 mesh. Electrons that spread over more than a quarter of the atoms are the band's, and give no value. Atoms' shares and charges, lengths and harmonic wavenumbers are r²SCAN's. A free energy adds the ideal gas and three modes for each atom that comes or goes, and no other change in the film's vibrations or edges. To see whether the glass itself had relaxed, each full shell's form was undone, with any missing O put back in the best of up to 25 holes. A form one hop away wasn't, and may include such a gain. It's the end of one of the lowest few hops, and others may end lower. A metal counts as bonded to O and to H within 2.65 and 2.45 Å for In, 2.6 and 2.35 Å for Sn and 2.5 and 2.25 Å for Zn. A bond to O is broken or made if it passes that by 0.15 Å on both sides. Coordinates are in Å from the O, the vacant site, the H or the middle of two H.", "film's_making": "The film is modelled by 6 cubic and periodic cells of 150 atoms, with no surface and no hydrogen of their own. They're fully oxidised (In at +3, Sn at +4, Zn at +2), so no cation dopes them, and they have no carriers. A learned potential cooled each from a melt, at 30 K/ps from 1,900 to 700 K, at no pressure. Its cations began mixed at random, and cells so small can't show whether they would separate. 1 more of this film's cells was dropped for beginning to crystallise. r²SCAN relaxed the cells to zero pressure, though a cube keeps a shear stress, mostly of 1 to 2 GPa, and aged them: it put a vacancy (neutral, and +2) or a proton at each O, or a hydride beside each metal atom, relaxed, undid that and relaxed again, and kept forms that were over 0.04 eV lower with no O–O or metal–metal bond. A wider search can still find lower ones. A sputtered or ALD film isn't made so, and its structure may differ.", "known_errors": "A random sample of defects was repeated, across some tens of amorphous oxides of In or Sn with various other cations. At the same structures, 34 r²SCAN levels differed in VASP by 0.03 eV, and 70 formation energies by 0.05 (root mean squares; 2 and 4% of the gap). From each method's conduction edge, 136 levels lay on average 0.53 eV higher in r²SCAN than in the RPA with G₀W₀'s edge, and 0.38 higher in HSE06 (20 and 14% of G₀W₀'s gap). DD-PBE0's and HISS's differed from the RPA's by 2 and 4% of it (root mean squares), though their gaps are 19 and 23% wider. None of those was a one-electron level, or that of a hydroxyl's own search. At 16 sites in ten oxides with other cations than In, Ga and Zn, about 50% more starts were added to r²SCAN's search for a hydroxyl at −1. Fourteen kept their energy within 0.05 eV. One came out 0.09 eV higher, and one 0.74 lower, which lowers its level by about a third of r²SCAN's gap. The following tests are of the same methods in amorphous In–Ga–Zn oxides. At 34 sites r²SCAN's search was repeated with twice the effort and another seed. Of their 60 forms, 49 kept their energy within 0.05 eV. Seven came out lower, by up to 0.4 eV (about 30% of r²SCAN's gap), and four higher, by up to 0.75. Forms in five compositions were relaxed again in cells eight times as large, in r²SCAN at the lower cutoff and with no new search. Some bare vacancies then gave their electrons to the band, and fell by 0.4 to 1.5 eV (30% of r²SCAN's gap or more), so the small cell can hold forms that a film wouldn't. They were all three neutral ones whose filled level lay within 0.3 eV of the conduction edge, three of 13 from there to 0.7, and seven of nine at +1 within 0.6, but none of 13 deeper forms. With electrons kept at the defect, 39 levels moved by 0.05 eV (root mean square; 4% of that gap), and 81 formation energies by 0.06, but 20 others, in which more than five atoms move over 0.5 Å, by 0.18 (15%). Those tests were made before the hydroxyl was searched at −1. With about twice the starts its energy stayed within 0.05 eV at 17 of 24 sites, fell at six, by up to 0.3 eV (about 25% of r²SCAN's gap), and rose at one, by 0.4. A site then also starts from the whole cell's other minima, which lowered about one in eight, by a median of 0.3 eV and up to 1.2. Others may be missed by as much. In cells eight times as large, 20 forms with two electrons trapped beside one H were relaxed again too. Five of the nine whose filled level lay over r²SCAN's conduction edge or within 0.3 eV of it gave them to the band, but none of 11 deeper ones. With their electrons kept, their levels moved by 0.05 eV (root mean square; 3% of r²SCAN's gap). With the hydroxyl, 13 r²SCAN levels differed in VASP by 0.02 eV (2% of the gap), and 11 lay on average 0.57 eV over the RPA's, HSE06's 0.36 over, DD-PBE0's 0.04 under and HISS's 0.06 over (19, 12, 1 and 2% of G₀W₀'s gap). The correction for images puts its whole charge at the H, which by a model of two point charges lowers its level by about 0.02 eV.", "lab_check": "Nothing that this method gives for defects in this film has been checked against measurements. Against six measured amorphous oxides with Sn or Mg, HSE06's gaps were on average 31% too narrow, and HISS's and DD-PBE0's 12 and 15% off (root mean squares). What follows is of the same method in oxides of In, Ga and Zn alone. We found no measured thermodynamic level or formation energy of this defect in an amorphous film, so those and their trends with composition are unchecked. r²SCAN and HSE06 make H a shallow donor in crystalline ZnO, In₂O₃ and β-Ga₂O₃, as H or muonium is observed to be, while DD-PBE0 and HISS put its (+1/−1) level 0.3 eV under β-Ga₂O₃'s conduction edge. In dense amorphous InGaZnO₄ each method makes the lowest H⁺ stabler than the lowest H⁻ up to the conduction edge, in all eight cells, and in HSE06 no neutral atom was stable at any of 58 sites, as measured carriers and muons imply. A hydroxyl beside two trapped electrons, which was searched after that check, is stabler than the cell's lowest H⁺ at the edge in one of them in DD-PBE0 and HISS, and in none in r²SCAN or HSE06. With no bar set, H⁻'s filled level there (at the 50 or so sites where it stood out from the valence band) was on average 27% shallower in HSE06 than a measured state that grows with H but may be OH's, and 3 to 6% deeper in HISS and DD-PBE0. Five of hydrogen's harmonic wavenumbers in crystalline ZnO and In₂O₃ were 5.3% from measured ones in r²SCAN (root mean square, with the stretches' anharmonicity taken out), which just misses our bar of 5%. HSE06's gap of amorphous InGaZnO₄ is 21% under measured ones, and DD-PBE0's and HISS's are 8 to 9% over.", "cell": {"atoms": "In20 Sn20 Zn20 O90", "side_Å": 12.39, "film's_density_g/cm³": 6.49}, "site": "cell 6, site 113, an O that was chosen at random, apart from its cell's others", "cell's_gap_eV": {"r²SCAN": 0.93, "HSE06": 1.97, "DD-PBE0": 2.72, "HISS": 2.87, "HSE06, relaxed": 2.05}, "calculated_static_permittivity_in_the_correction": 15.0, "charges": [{"charge": "+1", "starting_structures": "60, of which 13 went to another place or bonding", "hydrogen_is": "a hydroxyl", "hydrogen": [{"nearest_O_Å": 1.016, "next_O_Å": 1.56, "between_those_O_Å": 2.58, "nearest_O's_metals": "Sn at 2.15 Å (6 O), In at 2.22 Å (6 O), In at 2.32 Å (6 O)", "Bader_charge_e": 0.62}], "from_the_chosen_site_Å": 3.16, "film's_change": {"furthest_move": "Zn by 0.49 Å", "bonds_broken": "1 Zn–O", "bonds_made": "1 Zn–O"}, "atoms_within_3.5_Å_xyz": "H 0.00 0.00 0.00; O -0.31 -0.30 0.92; O 0.57 0.42 -1.39; Zn 0.43 -1.62 -1.69; Sn 1.39 -0.16 2.24; In -1.58 1.53 1.55; O -1.77 -1.55 -1.35; O 2.46 0.88 0.87; Sn -0.30 2.22 -1.65; O -0.20 2.75 0.40; In -1.71 -2.02 0.95; O -2.15 1.55 -1.23; In 2.69 0.42 -1.12; O -3.02 -0.23 0.67; O 2.52 -1.64 -1.10; O 0.35 1.59 2.76; O 1.91 -2.09 1.88", "H's_wavenumbers_cm⁻¹": [2707, 1193, 1138], "formation_energy_eV": {"r²SCAN": -1.09, "HSE06": -0.97, "DD-PBE0": -0.65, "HISS": -0.63, "HSE06, relaxed": -0.91}, "of_which_the_images'_correction_in_r²SCAN_eV": 0.1, "a_lower_form_one_hop_away": {"hop": "the proton moves to another O", "barrier_in_r²SCAN_eV": 0.8, "formation_energy_eV": {"r²SCAN": -1.35, "HSE06": -1.23, "DD-PBE0": -0.9, "HISS": -0.94, "HSE06, relaxed": -1.17}}, "to_add_for_a_free_energy_eV": {"for its H, against 0.05 bar of H₂": {"100 °C": 0.43}}}, {"charge": "0", "searched_without": "any start from the hydroxyl beside trapped electrons, which with one electron may be a form too, and the lowest", "starting_structures": "2, of which 2 gave electrons to the conduction band", "no_form": "r²SCAN found none here, and the hybrids weren't tried."}, {"charge": "−1", "searched_as": "H⁻ on metal", "starting_structures": "45, of which 8 went to another place or bonding and 20 gave electrons to the conduction band", "hydrogen_is": "H on metal", "hydrogen": [{"nearest_O_Å": 2.208, "its_metals": "Sn at 1.74 Å (5 O), Zn at 1.94 Å (4 O), In at 2.21 Å (6 O)", "Bader_charge_e": -0.44}], "from_the_chosen_site_Å": 2.24, "film's_change": {"furthest_move": "O by 1.05 Å", "move_over_0.5_Å": "1 O", "bonds_broken": "1 Sn–O and 1 Zn–O", "bonds_made": "1 Sn–O and 1 Zn–O"}, "atoms_within_3.5_Å_xyz": "H 0.00 0.00 0.00; Sn -0.97 -1.40 -0.38; Zn -0.04 1.92 0.28; O -0.69 1.05 1.82; In 0.97 -0.44 1.94; O 2.25 -0.34 0.17; O 0.58 1.59 -1.71; O 0.27 -1.34 -2.01; O -2.19 0.24 -1.06; O 0.06 -2.29 1.16; Sn 1.98 -0.22 -1.87; O -2.41 -1.38 1.20; In -2.70 0.72 1.31; Sn -1.47 1.85 -2.22; O 1.92 2.62 0.46; O -1.58 3.06 -0.48", "H's_wavenumbers_cm⁻¹": [1791, 1000, 968], "highest_filled_Kohn–Sham_level_with_over_8%_on_H,_where_near_or_over_the_valence_edge_eV": {"r²SCAN": -0.58, "HSE06": -1.43, "DD-PBE0": -2.17, "HISS": -2.28, "HSE06, relaxed": -1.47}, "formation_energy_eV": {"r²SCAN": 2.5, "HSE06": 2.47, "DD-PBE0": 2.15, "HISS": 2.3, "HSE06, relaxed": 2.43}, "of_which_the_images'_correction_in_r²SCAN_eV": 0.09, "to_add_for_a_free_energy_eV": {"for its H, against 0.05 bar of H₂": {"100 °C": 0.35, "250 °C": 0.48}}}, {"charge": "−1", "searched_as": "a hydroxyl beside two trapped electrons", "starting_structures": "136, of which 89 gave electrons to the conduction band, 8 trapped their charge elsewhere in the film and 17 went to another place or bonding", "hydrogen_is": "a hydroxyl", "hydrogen": [{"nearest_O_Å": 0.981, "next_O_Å": 1.88, "between_those_O_Å": 2.63, "nearest_O's_metals": "Zn at 2.06 Å (4 O), In at 2.20 Å (6 O), In at 2.46 Å (6 O)", "Bader_charge_e": 0.61}], "trapped_electrons": {"of_the_highest_filled_level": "Sn with 3 O has 33% (and gains 1.04 e)"}, "from_the_chosen_site_Å": 3.28, "film's_change": {"furthest_move": "O by 1.93 Å", "move_over_0.5_Å": "6 O, 1 Zn and 1 In", "bonds_broken": "3 Sn–O and 3 Zn–O", "bonds_made": "3 In–O, 2 Sn–O and 5 Zn–O"}, "atoms_within_3.5_Å_xyz": "H 0.00 0.00 0.00; O 0.85 0.48 0.14; O -1.22 -0.72 1.24; O -1.56 0.77 -1.25; Zn 1.87 -1.19 0.76; In -0.54 2.45 -0.32; In 1.96 0.61 -1.76; In -0.47 0.58 2.69; O -1.73 1.80 1.31; Sn -2.82 0.27 0.35; O 0.90 -1.06 -2.65; In -1.06 -2.73 1.06; O 0.99 -2.78 1.14; O 0.66 2.39 -2.07; O 3.16 -0.95 -0.80; O -0.92 -3.19 -0.99", "H's_wavenumbers_cm⁻¹": [3436, 1063, 649], "trapped_electrons'_Kohn–Sham_level_eV": {"r²SCAN": -0.28, "HSE06": -0.88, "DD-PBE0": -1.59, "HISS": -1.47, "HSE06, relaxed": -0.97}, "formation_energy_eV": {"r²SCAN": 1.29, "HSE06": 1.21, "DD-PBE0": 0.88, "HISS": 1.09, "HSE06, relaxed": 1.19}, "of_which_the_images'_correction_in_r²SCAN_eV": 0.08, "relaxed_at_+1,_in_r²SCAN_at_the_lower_cutoff": {"over_the_form_given_at_+1_eV": 1.61, "film's_furthest_atom_from_its_first_place_Å": 2.01}}], "level_(+1/−1)_from_the_conduction_edge_eV": {"r²SCAN": 1.19, "HSE06": 1.09, "DD-PBE0": 0.76, "HISS": 0.86, "HSE06, relaxed": 1.05}, "that_level_with_each_form_at_−1_eV": {"searched as H⁻ on metal": {"r²SCAN": 1.8, "HSE06": 1.72, "DD-PBE0": 1.4, "HISS": 1.47, "HSE06, relaxed": 1.67}, "searched as a hydroxyl beside two trapped electrons": {"r²SCAN": 1.19, "HSE06": 1.09, "DD-PBE0": 0.76, "HISS": 0.86, "HSE06, relaxed": 1.05}}, "that_level_with_the_lower_forms_one_hop_away_eV": {"r²SCAN": 1.32, "HSE06": 1.22, "DD-PBE0": 0.89, "HISS": 1.01, "HSE06, relaxed": 1.18}, "stable_charge_at_the_conduction_edge,_before_any_hop": {"r²SCAN": "+1", "HSE06": "+1", "DD-PBE0": "+1", "HISS": "+1", "HSE06, relaxed": "+1"}, "those_methods_agree_on_it": true, "notes": ["In the second form at −1, in r²SCAN, the highest filled level lies over the conduction edge or within 0.3 eV of it, so in a larger cell the band may take its electrons.", "In the second form at −1, the film doesn't go back once the defect is undone, but in r²SCAN stays 0.75 eV over where it began."], "note_on_the_runs": "A run of rough relaxations has up to four, with the time of all and the steps of the longest.", "run_times": ["rough r²SCAN relaxations of a search, in our DFT code, 71 runs (150 to 151 atoms): 94 to 1,556 s each on 4 vCPUs (AMD EPYC, Intel Xeon).", "relaxations with a learned potential, and not DFT, 2 runs (151 atoms): 6 to 7 s each on one shared H100.", "r²SCAN relaxation and single point, in our DFT code, 7 runs (150 to 151 atoms): 159 to 869 s each on 8 vCPUs (AMD EPYC, Intel Xeon).", "single points in HSE06, DD-PBE0, HISS, with the search for lower states, in our DFT code, 4 runs (150 to 151 atoms): 40 to 56 s each on one H100.", "HSE06 relaxation and single point, in our DFT code, 4 runs (150 to 151 atoms): 21 to 29 s each on one H100.", "r²SCAN force constants by finite differences, in our DFT code, 3 runs (151 atoms): 455 to 1,105 s each on 8 vCPUs (Intel Xeon).", "the molecule H₂ in each method, in our DFT code (2 atoms): 73 s on one H200.", "single points in r²SCAN, HSE06, DD-PBE0, HISS, with the search for lower states, in our DFT code (150 atoms): 102 s on one H100.", "single points in HSE06, with the search for lower states, in our DFT code (150 atoms): 49 s on one H100."]}